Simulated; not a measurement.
{"formula": "CsZnH3", "space_group": "P2_1/c", "property": "refractive index and optical absorption", "method": {"name": "r²SCAN by independent particles, moved to HSE06's gap, without excitons, local fields, phonons or spin–orbit coupling", "program": "dft", "known_error": "In our tests on 54 crystals with direct gaps over 1.2 eV, it missed the refractive index measured below the gap by 3% on average, while Abbe numbers were about a quarter too high, and absorption near the edge was often only half the measured."}, "notes": ["Coordinates of k are in the reciprocal axes of the conventional cell.", "The remaining notes are on the crystal's structure and ground state.", "The gap in r²SCAN is typically 20 to 30% too narrow, by our tests."], "values": {"refractive_index_at_long_wavelengths": 1.71, "electronic_permittivity": 2.91, "refractive_index_at_589_nm": 1.75, "refractive_index_at_589_nm_by_polarisation": {"perpendicular to the bc plane": 1.74, "along c": 1.74, "along b": 1.75}, "birefringence_at_long_wavelengths": 0.013, "birefringence_at_589_nm": 0.018, "abbe_number": 25, "onset_of_direct_absorption_at_1_per_μm_eV": 4.94, "onset_above_band_gap_eV": 0.29, "onset_of_direct_absorption_at_10_per_μm_eV": 5.22, "direct_absorption_at_589_nm_per_μm": 0, "efficiency_of_an_ideal_solar_cell_0.5_μm_thick_by_direct_absorption_percent": 0.0}, "structure": {"cell": {"a": 6.742, "b": 5.517, "c": 12.015, "beta": 116.36}, "sites": [["Cs", "4e", 0.2255, 0.2459, 0.181], ["Zn", "4e", 0.3703, 0.6774, 0.968], ["H", "4e", 0.2746, 0.7348, 0.5614], ["H", "4e", 0.2759, 0.7302, 0.3277], ["H", "4e", 0.346, 0.1456, 0.461]], "relaxed_in": "r²SCAN", "starting_structure": "a calculated one from the Alexandria database"}, "ground_state": {"method": "r²SCAN", "program": "dft", "energy_above_hull_meV_per_atom": 0, "magnetic_order": "none"}, "notes_on_the_results": {"notes": ["Every transition is moved up by 0.69 eV, which makes the least direct gap 4.65 eV, as in HSE06. That is also its band gap.", "The transition across r²SCAN's least direct gap, at the zone-boundary point k = (0.5, 0, 0), is forbidden or nearly so: its Kane energy 2|p|²/m is under 0.01 eV. The first transition at that point whose mean Kane energy is 1 eV or more lies 0.30 eV higher.", "Some polarisation reaches 1 per μm at 4.93 eV, and at 5.21 eV all of them do, a spread of 0.28 eV. The first polarisation lies along b and the last perpendicular to the bc plane, 90° apart.", "Up to 12 eV, the mean ε₂, smoothed by 0.1 eV, has peaks of 4.9 at 6.4 eV and 3.7 at 7.7 eV.", "The onsets share the error of HSE06's gap. In our tests on crystals other than halides to which it gave 4 to 6 eV, HSE06 missed 14 measured band gaps by 0.4 eV on average, nearly always too narrow, and 28 edges of absorption by as much, either way."]}, "run_times": {"this_property": ["HSE06 single point with band energies (20 atoms, 18 k-points, bands at 6 k-points): 16 s on 16 vCPUs (AMD EPYC).", "r²SCAN single point with independent-particle optics (20 atoms, 50 k-points, 125 bands, k·p interpolation between the k-points): 51 s on 4 vCPUs (AMD EPYC).", "r²SCAN single point with independent-particle optics (20 atoms, 50 k-points, 1 k-point for the optics, 41 empty bands): 19 s on 4 vCPUs (AMD EPYC).", "Together these used 8.9 vCPU-minutes."]}}